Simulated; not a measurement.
{"material": "amorphous SiO₂/largely crystalline HfO₂ with an oxide layer of 75% Tc and 25% Nb", "family": "dipole layers between amorphous silica and largely crystalline hafnia", "design": {"dopant": "Nb", "codopant": "Tc", "share": 75}, "added_cations_1e14_per_cm2": {"Nb": 1.81, "Tc": 5.44}, "method": "Learned potentials made this structure. NEP89 quenched the two films, and PET-MAD relaxed them, and then, with every mass set to 25 u, melted the middle of the stack at 5000 K, held it at 3200 K for 4.5 ps, cooled it to 1400 K in 9 ps and then to 100 K, and relaxed it. r²SCAN at 500 eV (PAW, Γ point, dipole correction) then relaxed it for up to 12 steps, towards 0.12 eV/Å. Atoms tagged 0 stayed where the potentials put them, and those tagged 2 moved as one body. The undoped stacks' and crystalline oxides' values were calculated beforehand in the DFT code, with the same PAW files. A threshold shift is the vacuum step of a blank, which is the same stack with a layer of HfO₂, less this stack's. In trials with Tc alone, no chain of bonds joined the silica to the hafnia in 8 of 11 cells. The shift of such a cell is that of two separate faces with the oxide between them, and not of a bonded gate stack.", "check_against_measurements": "This method missed its check: for six elements, differences between mean shifts were 0.32 V off, where 0.25 was allowed and predicting no change gives 0.44. That supports a large change's direction, and not its size. The other quantities are unchecked. No measured shift was compared for Nb. No measured shift was compared for Tc.", "limits": "There is no silicon channel, gate metal or fixed charge, and the layer was put at the interface by hand. The potentials have no explicit long-range electrostatics. PET-MAD's energies favour large dipoles more than r²SCAN's do, so it probably exaggerates differences between layers. The slab's free faces can set its gap. The melt's height is fixed by an assumed volume for each oxide, which the added thickness mostly repeats.", "note": "This is one small glass. Its step scatters from glass to glass by 0.6 to 1.2 V, depending on the layer, so only the mean of many is a prediction. A state's shares are as the DFT code divides it among the atoms, and another division would give other shares.", "zero_of_the_shifts": "The blank only adds HfO₂ to HfO₂, which should shift nothing, yet its vacuum step lies 0.26 ± 0.05 V from that of the stack with no layer, for an unknown cause. So the zero of these shifts is unsure by about that much, and those from the blank were mostly more negative than the measured ones.", "left_out_of_the_mean_because": "the gap was under 0.2 eV", "r2SCAN": {"vacuum_step_hafnia_less_silica_eV": -1.694, "slab_gap_eV": 0.025, "highest_filled_state_shares": {"O": 0.95, "Si": 0.05, "Hf": 0.0, "Nb": 0.0, "Tc": 0.0}, "lowest_empty_state_shares": {"O": 0.5, "Si": 0.0, "Hf": 0.02, "Nb": 0.0, "Tc": 0.47}, "threshold_shift_V": 0.076, "largest_force_left_eV_per_angstrom": 1.665, "dopants": {"Nb": {"effective_coordination_number": 4.96, "oxygen_bond_angstrom": 1.918, "share_of_its_oxygens_on_Si": 0.11, "share_of_its_oxygens_on_Hf": 0.78}, "Tc": {"effective_coordination_number": 3.97, "oxygen_bond_angstrom": 1.736, "share_of_its_oxygens_on_Si": 0.23, "share_of_its_oxygens_on_Hf": 0.35}}, "Si_O_Si_bridges": 44, "oxygens_on_one_Si": 8, "O_O_bonds": 0}, "structure_from_the_learned_potentials": {"cell_angstrom": [10.5, 10.5, 32.0], "elements": "O O O O O O Si Si O Si Si O Si Si O O O Si O O O O O Si O Si O O O O O O Si O O Si Si Si O Si O O O O Si O O O Si O O Si Si Si O Si O O O Si O Si O O O Si O O O Si O O O Hf O Hf O O Hf O O O O O Hf Hf O O O O O O Hf O Hf O O O O Hf O O O O O O Hf Hf Hf Hf O O Hf O O O Hf Hf O O O Hf O O O Hf Hf Hf O Hf O O O Hf Hf O O Hf O O O O O Hf O Nb O Tc O O O O Tc Tc O O Tc Tc O O O O O Nb O O O O O O O O O O Tc O O O", "tags": "0100101101011100000011111000011001011101100101010000111000100011111111112112211222121222121121121111222111121211222221222121222221211211121121111111111111111111111111111111111111", "positions_angstrom": [[6.141, 8.973, 7.522], [3.227, 9.465, 14.553], [9.391, 1.949, 9.282], [10.166, 5.298, 6.476], [0.792, 7.789, 10.194], [6.963, 2.756, 8.635], [8.36, 3.192, 9.358], [4.404, 9.924, 13.508], [1.742, 6.793, 5.704], [4.881, 9.72, 10.681], [8.683, 5.002, 7.082], [8.903, 0.404, 11.344], [9.401, 5.269, 13.24], [8.186, 6.408, 15.771], [5.403, 3.307, 6.677], [3.148, 7.397, 7.881], [1.824, 9.548, 8.205], [3.17, 6.574, 6.476], [3.683, 3.306, 8.655], [4.172, 9.455, 9.271], [5.134, 0.832, 10.84], [1.849, 8.132, 16.716], [8.804, 8.106, 10.812], [5.427, 5.881, 10.117], [6.343, 9.092, 10.814], [0.199, 6.823, 6.226], [8.494, 9.266, 6.798], [4.538, 7.1, 5.748], [6.724, 8.22, 5.227], [10.294, 1.142, 13.391], [4.373, 1.048, 13.355], [7.877, 6.436, 6.861], [0.592, 8.653, 8.792], [4.213, 6.747, 10.599], [10.077, 9.801, 9.276], [9.04, 0.414, 9.74], [10.252, 7.789, 11.45], [7.264, 8.71, 14.001], [7.638, 0.006, 9.036], [7.265, 7.836, 11.151], [7.702, 7.908, 15.359], [3.407, 5.007, 6.728], [8.854, 4.558, 8.656], [3.86, 2.954, 11.42], [5.357, 8.448, 6.165], [7.841, 4.879, 12.91], [4.016, 9.436, 6.507], [8.584, 6.168, 17.306], [8.147, 7.855, 6.016], [7.968, 3.675, 6.397], [6.979, 1.038, 6.689], [7.304, 10.127, 7.51], [0.62, 2.531, 13.14], [6.996, 3.94, 11.886], [8.361, 9.868, 13.713], [4.506, 4.257, 7.643], [0.11, 7.644, 7.628], [5.345, 5.358, 8.557], [7.19, 7.635, 12.783], [3.329, 9.028, 7.956], [9.567, 7.525, 5.248], [6.842, 2.643, 7.025], [2.58, 0.058, 18.839], [10.238, 3.885, 13.26], [4.071, 9.308, 12.05], [9.552, 10.362, 12.722], [5.782, 4.619, 11.107], [5.806, 9.414, 14.149], [6.887, 6.625, 10.192], [4.926, 1.878, 12.057], [0.036, 9.07, 12.456], [1.452, 2.459, 11.803], [10.307, 3.664, 26.771], [5.684, 7.808, 19.685], [4.518, 4.297, 14.252], [10.306, 10.355, 25.246], [5.056, 9.236, 24.959], [8.307, 3.917, 20.702], [5.059, 5.766, 22.246], [5.055, 6.514, 24.759], [5.056, 3.985, 24.949], [6.804, 3.665, 26.769], [3.485, 7.67, 22.646], [8.556, 9.24, 24.953], [4.922, 9.068, 22.585], [6.806, 5.103, 25.239], [10.308, 6.471, 26.711], [10.304, 1.221, 26.723], [6.756, 0.742, 18.894], [1.555, 9.235, 24.954], [8.523, 1.05, 20.516], [6.907, 5.166, 23.109], [1.555, 7.762, 26.343], [3.013, 2.537, 22.7], [4.805, 1.859, 22.793], [8.557, 3.99, 24.957], [7.647, 8.786, 19.188], [1.418, 5.346, 21.077], [3.355, 5.181, 23.151], [8.848, 7.328, 22.358], [5.064, 1.264, 24.762], [8.556, 6.517, 24.756], [3.303, 8.911, 26.773], [5.403, 3.983, 21.119], [10.116, 4.631, 18.893], [4.641, 4.545, 17.003], [4.88, 4.532, 19.126], [1.556, 2.516, 26.348], [6.78, 2.486, 20.286], [5.055, 7.764, 26.346], [10.031, 5.258, 23.117], [1.97, 8.007, 19.914], [10.308, 5.101, 25.24], [3.306, 6.468, 26.715], [1.56, 6.512, 24.757], [10.304, 8.912, 26.77], [3.306, 10.349, 25.245], [4.69, 0.361, 19.208], [6.805, 6.471, 26.714], [6.806, 8.913, 26.772], [8.557, 1.269, 24.762], [1.228, 1.601, 22.57], [1.558, 3.982, 24.953], [7.04, 3.814, 18.684], [3.307, 3.662, 26.77], [3.307, 5.101, 25.24], [8.555, 7.767, 26.341], [5.057, 2.517, 26.344], [3.308, 1.22, 26.714], [8.497, 0.555, 22.584], [1.552, 1.262, 24.765], [6.17, 7.537, 21.843], [10.369, 0.069, 23.196], [6.806, 10.355, 25.247], [8.572, 3.922, 22.639], [3.681, 0.077, 23.145], [4.917, 2.448, 19.027], [8.556, 2.517, 26.348], [4.544, 9.325, 20.661], [9.892, 2.425, 22.677], [6.81, 1.222, 26.722], [1.172, 2.453, 20.637], [5.171, 9.136, 18.301], [1.793, 6.57, 22.631], [1.12, 2.738, 17.432], [1.24, 4.086, 19.764], [0.231, 7.737, 22.389], [5.551, 4.234, 15.568], [6.212, 2.705, 15.663], [7.118, 2.33, 22.476], [1.572, 2.587, 14.538], [6.266, 2.641, 12.562], [8.368, 10.355, 19.056], [2.522, 2.94, 10.135], [2.863, 4.366, 18.95], [10.332, 9.708, 19.464], [1.509, 9.616, 19.881], [2.817, 7.853, 15.367], [6.84, 5.473, 15.469], [1.012, 0.333, 16.167], [1.544, 4.272, 9.941], [6.396, 6.131, 18.834], [1.703, 10.335, 21.436], [8.293, 5.279, 19.076], [8.975, 0.249, 17.567], [6.588, 10.318, 23.192], [4.245, 7.094, 15.842], [2.009, 6.844, 14.303], [3.433, 1.568, 16.504], [8.165, 3.419, 10.92], [4.419, 6.256, 20.335], [10.119, 6.366, 12.26], [1.903, 1.552, 9.461], [5.315, 1.108, 21.054], [1.792, 1.812, 16.172], [9.333, 5.9, 14.746], [8.588, 6.474, 20.547], [8.48, 9.157, 21.9]]}, "structure_after_r2SCAN": {"cell_angstrom": [10.5, 10.5, 32.0], "elements": "O O O O O O Si Si O Si Si O Si Si O O O Si O O O O O Si O Si O O O O O O Si O O Si Si Si O Si O O O O Si O O O Si O O Si Si Si O Si O O O Si O Si O O O Si O O O Si O O O Hf O Hf O O Hf O O O O O Hf Hf O O O O O O Hf O Hf O O O O Hf O O O O O O Hf Hf Hf Hf O O Hf O O O Hf Hf O O O Hf O O O Hf Hf Hf O Hf O O O Hf Hf O O Hf O O O O O Hf O Nb O Tc O O O O Tc Tc O O Tc Tc O O O O O Nb O O O O O O O O O O Tc O O O", "tags": "0100101101011100000011111000011001011101100101010000111000100011111111112112211222121222121121121111222111121211222221222121222221211211121121111111111111111111111111111111111111", "positions_angstrom": [[6.141, 8.973, 7.522], [3.041, 9.695, 14.443], [9.391, 1.949, 9.282], [10.166, 5.298, 6.476], [0.685, 7.789, 10.204], [6.963, 2.756, 8.635], [8.359, 3.19, 9.363], [4.236, 10.173, 13.416], [1.742, 6.793, 5.704], [4.814, 9.986, 10.644], [8.683, 5.002, 7.082], [8.808, 0.419, 11.307], [9.365, 5.353, 13.326], [7.863, 6.546, 15.67], [5.403, 3.307, 6.677], [3.148, 7.397, 7.881], [1.824, 9.548, 8.205], [3.17, 6.574, 6.476], [3.683, 3.306, 8.655], [4.172, 9.455, 9.271], [4.913, 1.111, 10.728], [2.179, 8.115, 16.798], [8.641, 8.045, 10.787], [5.191, 5.874, 10.104], [6.317, 9.494, 10.943], [0.199, 6.823, 6.226], [8.494, 9.266, 6.798], [4.538, 7.1, 5.748], [6.724, 8.22, 5.227], [10.16, 1.256, 13.321], [4.172, 1.287, 13.264], [7.877, 6.436, 6.861], [0.592, 8.653, 8.792], [3.677, 6.178, 10.563], [10.077, 9.801, 9.276], [9.04, 0.42, 9.722], [10.118, 7.82, 11.442], [7.043, 8.884, 13.917], [7.638, 0.006, 9.036], [7.059, 8.062, 11.122], [7.334, 8.018, 15.256], [3.407, 5.007, 6.728], [8.854, 4.558, 8.656], [3.775, 3.261, 11.407], [5.357, 8.448, 6.165], [7.849, 4.909, 12.921], [4.016, 9.436, 6.507], [8.057, 6.493, 17.25], [8.147, 7.855, 6.016], [7.968, 3.675, 6.397], [6.979, 1.038, 6.689], [7.304, 10.127, 7.51], [0.563, 2.612, 13.118], [7.032, 3.992, 11.879], [8.243, 9.954, 13.689], [4.506, 4.257, 7.643], [0.11, 7.644, 7.628], [5.345, 5.358, 8.557], [6.95, 7.776, 12.73], [3.329, 9.028, 7.956], [9.567, 7.525, 5.248], [6.842, 2.643, 7.025], [1.653, 0.054, 18.657], [10.256, 3.994, 13.445], [3.943, 9.523, 11.958], [9.443, 10.435, 12.701], [5.921, 4.74, 11.047], [5.646, 9.704, 14.046], [6.336, 7.067, 10.105], [4.789, 2.123, 12.005], [-0.111, 9.124, 12.421], [1.38, 2.616, 11.778], [9.436, 4.172, 26.439], [4.819, 8.161, 19.385], [4.295, 4.665, 13.995], [9.434, 10.862, 24.914], [4.185, 9.744, 24.626], [7.412, 4.316, 20.441], [4.192, 6.253, 21.971], [4.184, 7.022, 24.427], [4.185, 4.492, 24.617], [5.932, 4.173, 26.436], [2.721, 8.173, 22.384], [7.684, 9.747, 24.621], [4.097, 9.632, 22.215], [5.934, 5.611, 24.907], [9.437, 6.978, 26.379], [9.432, 1.729, 26.391], [5.963, 0.897, 18.892], [0.683, 9.742, 24.622], [7.771, 1.613, 20.305], [6.019, 5.642, 22.793], [0.684, 8.27, 26.011], [2.11, 3.086, 22.442], [3.912, 2.443, 22.446], [7.685, 4.497, 24.625], [6.733, 8.95, 18.891], [0.543, 5.702, 20.873], [2.459, 5.718, 22.821], [7.941, 7.872, 22.014], [4.192, 1.771, 24.43], [7.684, 7.025, 24.424], [2.431, 9.418, 26.441], [4.479, 4.321, 20.896], [9.311, 4.825, 18.701], [3.969, 5.019, 16.723], [4.02, 4.838, 18.876], [0.684, 3.023, 26.016], [5.943, 2.814, 20.002], [4.184, 8.271, 26.014], [9.09, 5.777, 22.792], [1.195, 8.157, 20.195], [9.436, 5.609, 24.908], [2.435, 6.976, 26.383], [0.689, 7.02, 24.425], [9.433, 9.42, 26.438], [2.434, 10.856, 24.913], [3.854, 0.686, 18.794], [5.934, 6.979, 26.382], [5.935, 9.42, 26.44], [7.685, 1.777, 24.43], [0.355, 2.089, 22.285], [0.686, 4.49, 24.621], [6.239, 4.128, 18.396], [2.436, 4.17, 26.438], [2.435, 5.608, 24.908], [7.684, 8.275, 26.009], [4.186, 3.025, 26.012], [2.437, 1.728, 26.382], [7.644, 1.083, 22.288], [0.68, 1.77, 24.433], [5.353, 8.012, 21.529], [9.487, 0.527, 22.859], [5.935, 10.863, 24.915], [7.693, 4.418, 22.362], [2.852, 0.591, 22.823], [4.165, 2.794, 18.701], [7.685, 3.024, 26.016], [3.667, 9.702, 20.276], [9.026, 2.922, 22.415], [5.939, 1.73, 26.39], [0.351, 2.771, 20.344], [4.384, 9.448, 17.93], [0.964, 7.129, 22.245], [0.471, 2.555, 17.092], [0.414, 4.447, 19.558], [-0.691, 8.252, 22.2], [5.07, 4.51, 15.464], [5.401, 2.883, 15.685], [6.246, 2.766, 22.205], [1.582, 2.445, 14.488], [6.191, 2.749, 12.538], [7.561, 10.492, 19.212], [2.458, 3.032, 10.092], [2.031, 4.665, 18.664], [9.56, 9.756, 19.494], [0.728, 9.766, 19.892], [2.823, 8.024, 15.233], [6.655, 5.405, 15.396], [0.601, 0.145, 15.835], [1.357, 4.224, 9.73], [5.63, 6.44, 18.637], [0.934, 10.752, 21.272], [7.456, 5.618, 18.887], [8.305, 0.413, 17.789], [5.832, 10.689, 22.856], [4.37, 7.317, 15.252], [1.811, 7.063, 14.312], [2.956, 1.321, 16.795], [8.192, 3.409, 10.936], [3.575, 6.619, 20.049], [10.044, 6.428, 12.309], [1.96, 1.532, 9.556], [4.354, 1.519, 20.781], [1.408, 1.593, 16.078], [9.133, 6.061, 14.79], [7.816, 6.854, 20.341], [7.651, 9.738, 21.126]]}, "run_times": ["melt and quench of 2 cells with the learned potential PET-MAD, 64 runs (178 atoms): 2,289 to 5,426 s each on 4 vCPUs (AMD EPYC, Intel Xeon).", "r²SCAN relaxation, 127 runs (178 atoms): 216 to 880 s each on 16 vCPUs (AMD EPYC, Intel Xeon).", "HSE06 single point, 4 runs (178 atoms): 954 to 1,669 s each on 16 vCPUs (AMD EPYC, Intel Xeon)."]}